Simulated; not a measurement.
{"material": "amorphous La₀.₆Hf₀.₄O₁.₇ on 4H-SiC", "family": "amorphous insulators on GaN and silicon carbide", "design": {"channel": "4H-SiC", "host": "La", "guest": "Hf", "share": 0.4, "nitrogen": 0}, "what": "one cell of amorphous La₀.₆Hf₀.₄O₁.₇", "formula": "Hf15La22O63", "method": "Quenched from the melt with the learned potential PET-MAD, which also gave the vibrations, and relaxed with its cell in r²SCAN (our DFT code). The gap with vibrations is from one snapshot, so its difference from the gap at rest is noisy. A gap is at Γ. It passes over one filled level for every 20 anions, and up to as many empty ones that are spread over fewer than ten atoms. The optical permittivity is from r²SCAN in VASP.", "check_against_measurements": {"summary": "Barriers for holes were compared with 18 photoemission values from three groups, mostly of simple oxides on GaN. A change of insulator within one group's values was 0.63 eV off, against 1.03 eV for predicting no change, but among the metal oxides alone it was hardly better than predicting no change. Barriers for electrons failed the same check (1.6 eV off, no better than no change), and oxynitrides, the interface's own dipole and the other properties are unchecked.", "properties": {"barrier for holes": {"bar": "missed, with an error in a change of 0.63 eV, where 0.5 was allowed and predicting no change gives 1.03", "least_change_taken_as_resolved": "0.65 eV"}}, "failed": {"barrier for electrons": "an error in a change of 1.63 eV, against a bar of 0.50 and 1.60 for predicting no change"}}, "known_limit": "Against 12 measured cases on GaN and SiC, ten of this method's conduction edges were within about 0.8 eV, as often high as low. MgO's was about 3 eV too low, and that of an oxide of Al and Ti 1.5 eV too high. So a change in the barrier for electrons between insulators was no better than predicting none.", "caveats": ["By our own rule, a cell is partly crystallised if its cations' strongest Bragg peak is over half a perfect crystal's. Glassy ones have 0.15 to 0.4 of it, and some lie between.", "The hybrid's gaps of these glasses can miss those of real films by about 2 eV either way. Silica's is 9.9 eV against a measured 8.9 (Afanas'ev and Stesmans, 2000), and MgO's barriers on GaN are 2.3 eV for holes and 0.1 for electrons, against a measured 1.2 and 2.8 (Supardan and colleagues, 2019)."], "quench_ps": 13.8, "partly_crystallised": false, "density_g_cm3": 7.128, "optical_permittivity_zz": 4.111, "gap_ev": {"r2scan": 4.181, "hse06": 5.22, "dielectric_dependent_pbe0": 5.903, "dielectric_dependent_pbe0_with_vibrations": 5.703}, "cations": {"Hf": {"anions_around": 5.8, "median_bond_angstrom": 2.08}, "La": {"anions_around": 6.727, "median_bond_angstrom": 2.473}}, "largest_force_left_ev_angstrom": 0.056, "structure_from_learned_potential": {"lattice_angstrom": [[11.638, 0.0, 0.0], [0.0, 11.638, 0.0], [0.0, 0.0, 11.638]], "sites_fractional": [["Hf", 0.1787, 0.7158, 0.5281], ["O", 0.658, 0.6043, 0.9369], ["O", 0.0816, 0.817, 0.0416], ["La", 0.8328, 0.1085, 0.5384], ["Hf", 0.7354, 0.4424, 0.4107], ["La", 0.6243, 0.2864, 0.6911], ["La", 0.1969, 0.7982, 0.2482], ["La", 0.2394, 0.4136, 0.7169], ["O", 0.6718, 0.2982, 0.4887], ["O", 0.285, 0.6601, 0.3902], ["O", 0.325, 0.7852, 0.0905], ["La", 0.5905, 0.6221, 0.7435], ["O", 0.5694, 0.4885, 0.3495], ["O", 0.6642, 0.8444, 0.7814], ["O", 0.1533, 0.0284, 0.9017], ["La", 0.8017, 0.2021, 0.2105], ["La", 0.8998, 0.8139, 0.4318], ["O", 0.4483, 0.7468, 0.8576], ["Hf", 0.6301, 0.8978, 0.6156], ["La", 0.0898, 0.6198, 0.9773], ["O", 0.3655, 0.2712, 0.1203], ["O", 0.9881, 0.4286, 0.7634], ["O", 0.8051, 0.2337, 0.7108], ["O", 0.1759, 0.4232, 0.4925], ["La", 0.7981, 0.4359, 0.9058], ["Hf", 0.3181, 0.4058, 0.0066], ["O", 0.3732, 0.3064, 0.8804], ["O", 0.0611, 0.6364, 0.4205], ["La", 0.7904, 0.0903, 0.8817], ["Hf", 0.3584, 0.9239, 0.554], ["Hf", 0.9601, 0.9225, 0.1131], ["O", 0.6005, 0.8642, 0.0102], ["La", 0.5591, 0.1049, 0.4086], ["O", 0.0457, 0.4273, 0.2895], ["Hf", 0.1847, 0.5273, 0.3312], ["Hf", 0.2995, 0.3004, 0.4484], ["O", 0.8027, 0.4114, 0.2628], ["Hf", 0.0119, 0.3366, 0.4322], ["O", 0.9582, 0.0935, 0.1255], ["O", 0.7152, 0.4699, 0.7245], ["Hf", 0.6477, 0.9389, 0.171], ["O", 0.1537, 0.3871, 0.0286], ["O", 0.0009, 0.8292, 0.2571], ["O", 0.7182, 0.0337, 0.3071], ["O", 0.902, 0.9289, 0.9377], ["La", 0.5541, 0.6907, 0.398], ["La", 0.0354, 0.8933, 0.7776], ["O", 0.5877, 0.0788, 0.8479], ["O", 0.3817, 0.9957, 0.9406], ["O", 0.9007, 0.5835, 0.0432], ["O", 0.7033, 0.0789, 0.0703], ["O", 0.1669, 0.6073, 0.6743], ["La", 0.5365, 0.1902, 0.0166], ["O", 0.1466, 0.2438, 0.8047], ["O", 0.7643, 0.6214, 0.3913], ["La", 0.9512, 0.5833, 0.6529], ["Hf", 0.2388, 0.9017, 0.9907], ["O", 0.4374, 0.4927, 0.1067], ["O", 0.2025, 0.7859, 0.857], ["O", 0.345, 0.0678, 0.4494], ["O", 0.6351, 0.0785, 0.5914], ["O", 0.9044, 0.2193, 0.3788], ["O", 0.8934, 0.4425, 0.4988], ["O", 0.1388, 0.6125, 0.1851], ["O", 0.4088, 0.542, 0.7099], ["O", 0.1949, 0.9913, 0.1401], ["La", 0.9179, 0.578, 0.2397], ["O", 0.1726, 0.2173, 0.3733], ["Hf", 0.9822, 0.2512, 0.744], ["Hf", 0.5227, 0.9189, 0.8635], ["O", 0.0299, 0.7849, 0.5943], ["Hf", 0.4815, 0.3852, 0.2414], ["O", 0.9641, 0.9915, 0.4397], ["La", 0.0914, 0.196, 0.0113], ["O", 0.2147, 0.8717, 0.4506], ["O", 0.579, 0.7819, 0.2279], ["O", 0.5147, 0.8973, 0.4735], ["La", 0.3052, 0.1188, 0.7849], ["O", 0.9406, 0.6933, 0.8212], ["O", 0.2737, 0.5481, 0.8997], ["La", 0.7903, 0.7541, 0.9507], ["O", 0.6065, 0.2849, 0.1822], ["O", 0.6687, 0.2946, 0.9073], ["O", 0.3223, 0.4269, 0.3198], ["O", 0.2271, 0.9918, 0.6577], ["O", 0.4378, 0.2533, 0.3535], ["O", 0.79, 0.9085, 0.5661], ["O", 0.0341, 0.239, 0.5781], ["Hf", 0.3121, 0.6766, 0.7733], ["O", 0.9566, 0.0694, 0.7225], ["O", 0.4979, 0.0342, 0.2047], ["La", 0.3198, 0.1084, 0.2364], ["O", 0.8046, 0.8522, 0.1376], ["O", 0.339, 0.2722, 0.6134], ["O", 0.6224, 0.724, 0.5773], ["La", 0.4952, 0.6875, 0.0604], ["O", 0.3284, 0.7602, 0.6174], ["O", 0.4607, 0.9459, 0.6965], ["La", 0.1236, 0.062, 0.5011], ["O", 0.9248, 0.2447, 0.9184]]}, "structure_after_r2scan": {"lattice_angstrom": [[11.632, -0.011, -0.503], [-0.011, 11.63, -0.126], [-0.503, -0.126, 11.633]], "sites_fractional": [["Hf", 0.1563, 0.6954, 0.5249], ["O", 0.6429, 0.6134, 0.9468], ["O", 0.0848, 0.8179, 0.0648], ["La", 0.8364, 0.1278, 0.5653], ["Hf", 0.7392, 0.4279, 0.4031], ["La", 0.591, 0.2476, 0.7181], ["La", 0.1998, 0.7992, 0.2588], ["La", 0.2544, 0.4067, 0.7001], ["O", 0.708, 0.2582, 0.4316], ["O", 0.2836, 0.6566, 0.3984], ["O", 0.3299, 0.8414, 0.1113], ["La", 0.5792, 0.6304, 0.744], ["O", 0.5682, 0.4692, 0.3578], ["O", 0.653, 0.8388, 0.7872], ["O", 0.1569, 0.9715, 0.8297], ["La", 0.8005, 0.1931, 0.2401], ["La", 0.8876, 0.8432, 0.4264], ["O", 0.4342, 0.7527, 0.8623], ["Hf", 0.6242, 0.898, 0.6221], ["La", 0.0863, 0.5967, 0.9711], ["O", 0.3656, 0.2614, 0.108], ["O", 0.9778, 0.4528, 0.8121], ["O", 0.7961, 0.2657, 0.7204], ["O", 0.1984, 0.4356, 0.4869], ["La", 0.7884, 0.4423, 0.9113], ["Hf", 0.3262, 0.3974, 0.9923], ["O", 0.3849, 0.2944, 0.8655], ["O", 0.0598, 0.6485, 0.3723], ["La", 0.8034, 0.1087, 0.908], ["Hf", 0.3432, 0.9117, 0.538], ["Hf", 0.9763, 0.9456, 0.1127], ["O", 0.6021, 0.8624, 0.0114], ["La", 0.5683, 0.0882, 0.4002], ["O", 0.0464, 0.4236, 0.2915], ["Hf", 0.1919, 0.5261, 0.3113], ["Hf", 0.3209, 0.3116, 0.4383], ["O", 0.8018, 0.4032, 0.2579], ["Hf", 0.0369, 0.3419, 0.4488], ["O", 0.9446, 0.1161, 0.127], ["O", 0.7326, 0.5128, 0.7292], ["Hf", 0.6681, 0.9259, 0.1717], ["O", 0.1708, 0.41, 0.0467], ["O", 0.0265, 0.9177, 0.2829], ["O", 0.7409, 0.0037, 0.3292], ["O", 0.9018, 0.9374, 0.9408], ["La", 0.564, 0.678, 0.3919], ["La", 0.9858, 0.8964, 0.7378], ["O", 0.5893, 0.0764, 0.8453], ["O", 0.3769, 0.0021, 0.938], ["O", 0.8972, 0.5834, 0.0436], ["O", 0.7113, 0.073, 0.0835], ["O", 0.1561, 0.5927, 0.6711], ["La", 0.537, 0.1786, 0.0157], ["O", 0.1425, 0.2441, 0.8563], ["O", 0.7614, 0.6123, 0.3882], ["La", 0.9144, 0.5768, 0.6642], ["Hf", 0.2172, 0.8922, 0.9785], ["O", 0.4459, 0.482, 0.0999], ["O", 0.1893, 0.7466, 0.882], ["O", 0.313, 0.9806, 0.3617], ["O", 0.6331, 0.0837, 0.6002], ["O", 0.9492, 0.198, 0.4047], ["O", 0.9009, 0.4382, 0.4921], ["O", 0.1674, 0.614, 0.1701], ["O", 0.3992, 0.549, 0.7063], ["O", 0.1574, 0.0302, 0.0813], ["La", 0.9066, 0.5725, 0.2434], ["O", 0.1804, 0.232, 0.3834], ["Hf", 0.9847, 0.2771, 0.776], ["Hf", 0.5123, 0.9183, 0.8615], ["O", 0.9973, 0.7452, 0.5765], ["Hf", 0.4787, 0.367, 0.2332], ["O", 0.9804, 0.9855, 0.5377], ["La", 0.0898, 0.2334, 0.058], ["O", 0.179, 0.8538, 0.4669], ["O", 0.5979, 0.771, 0.2251], ["O", 0.5081, 0.8997, 0.4748], ["La", 0.276, 0.1096, 0.7809], ["O", 0.9221, 0.7117, 0.8159], ["O", 0.2764, 0.5293, 0.8871], ["La", 0.7948, 0.7582, 0.9533], ["O", 0.6072, 0.2739, 0.1855], ["O", 0.6565, 0.2927, 0.9108], ["O", 0.3315, 0.4263, 0.3087], ["O", 0.266, 0.052, 0.5872], ["O", 0.4328, 0.2286, 0.3413], ["O", 0.7864, 0.909, 0.5844], ["O", 0.0614, 0.2958, 0.6226], ["Hf", 0.2946, 0.6713, 0.7737], ["O", 0.9404, 0.1008, 0.7549], ["O", 0.527, 0.0253, 0.2005], ["La", 0.3389, 0.0637, 0.1928], ["O", 0.8308, 0.8505, 0.1474], ["O", 0.3917, 0.2948, 0.5991], ["O", 0.6182, 0.7249, 0.5763], ["La", 0.4946, 0.6892, 0.055], ["O", 0.297, 0.7689, 0.6318], ["O", 0.4548, 0.9353, 0.6914], ["La", 0.1142, 0.0511, 0.427], ["O", 0.9227, 0.2729, 0.9433]]}, "run_times": ["r²SCAN and HSE06 on the channel's crystal in our DFT code (8 atoms): 8 s on 16 vCPUs (Intel Xeon).", "melt, quench and vibrations of the glass with PET-MAD, 6 runs (100 atoms): 1,805 to 3,463 s each on 4 vCPUs (AMD EPYC).", "r²SCAN relaxation of the glass in our DFT code, 6 runs (100 atoms): 272 to 474 s each on 16 vCPUs (AMD EPYC, Intel Xeon).", "levels of the glass in our DFT code, once with HSE06 and twice with dielectric-dependent PBE0, 6 runs (100 atoms): 453 to 999 s each on 16 vCPUs (AMD EPYC, Intel Xeon).", "melt and quench of the insulator on the channel with PET-MAD, 10 runs (269 atoms): 678 to 1,747 s each on 16 vCPUs (AMD EPYC, Intel Xeon).", "r²SCAN relaxation of the stack in our DFT code, 10 runs (365 atoms): 218 to 701 s each on 16 vCPUs (AMD EPYC, Intel Xeon)."]}